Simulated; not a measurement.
{"material": "amorphous SiO₂/largely crystalline HfO₂ with an oxide layer of 50% Sr and 50% V", "family": "dipole layers between amorphous silica and largely crystalline hafnia", "design": {"dopant": "V", "codopant": "Sr", "share": 50}, "added_cations_1e14_per_cm2": {"Sr": 3.63, "V": 3.63}, "method": "Learned potentials made this structure. NEP89 quenched the two films, and PET-MAD relaxed them, and then, with every mass set to 25 u, melted the middle of the stack at 5000 K, held it at 3200 K for 4.5 ps, cooled it to 1400 K in 9 ps and then to 100 K, and relaxed it. r²SCAN at 500 eV (PAW, Γ point, dipole correction) then relaxed it for up to 12 steps, towards 0.12 eV/Å. Atoms tagged 0 stayed where the potentials put them, and those tagged 2 moved as one body. The undoped stacks' and crystalline oxides' values were calculated beforehand in the DFT code, with the same PAW files. A threshold shift is the vacuum step of a blank, which is the same stack with a layer of HfO₂, less this stack's.", "check_against_measurements": "This method missed its check: for six elements, differences between mean shifts were 0.32 V off, where 0.25 was allowed and predicting no change gives 0.44. That supports a large change's direction, and not its size. The other quantities are unchecked. Measured with Sr alone, in other stacks: the most negative of five caps of unknown dose (Kirsch et al., Applied Physics Letters, 2008), whose shifts were 0.25 to 0.6 V in size (Sivasubramani et al., VLSI Symposium 2007). No measured shift was compared for V.", "limits": "There is no silicon channel, gate metal or fixed charge, and the layer was put at the interface by hand. The potentials have no explicit long-range electrostatics. PET-MAD's energies favour large dipoles more than r²SCAN's do, so it probably exaggerates differences between layers. The slab's free faces can set its gap. The melt's height is fixed by an assumed volume for each oxide, which the added thickness mostly repeats.", "note": "This is one small glass. Its step scatters from glass to glass by 0.6 to 1.2 V, depending on the layer, so only the mean of many is a prediction. A state's shares are as the DFT code divides it among the atoms, and another division would give other shares.", "zero_of_the_shifts": "The blank only adds HfO₂ to HfO₂, which should shift nothing, yet its vacuum step lies 0.26 ± 0.05 V from that of the stack with no layer, for an unknown cause. So the zero of these shifts is unsure by about that much, and those from the blank were mostly more negative than the measured ones.", "threshold_shift_of_all_cells_V": {"mean": -0.648, "standard_error": 0.08, "cells": 126, "mean_from_the_stack_with_no_layer": -0.387}, "r2SCAN": {"vacuum_step_hafnia_less_silica_eV": -0.629, "slab_gap_eV": 1.759, "highest_filled_state_shares": {"O": 0.94, "Si": 0.04, "Hf": 0.0, "Sr": 0.01, "V": 0.01}, "lowest_empty_state_shares": {"O": 0.26, "Si": 0.0, "Hf": 0.03, "Sr": 0.0, "V": 0.71}, "threshold_shift_V": -0.287, "largest_force_left_eV_per_angstrom": 0.474, "dopants": {"Sr": {"effective_coordination_number": 5.39, "oxygen_bond_angstrom": 2.535, "share_of_its_oxygens_on_Si": 0.29, "share_of_its_oxygens_on_Hf": 0.71}, "V": {"effective_coordination_number": 3.85, "oxygen_bond_angstrom": 1.724, "share_of_its_oxygens_on_Si": 0.25, "share_of_its_oxygens_on_Hf": 0.56}}, "Si_O_Si_bridges": 42, "oxygens_on_one_Si": 12, "O_O_bonds": 0}, "structure_from_the_learned_potentials": {"cell_angstrom": [10.5, 10.5, 30.0], "elements": "O O O O O O O O O O Si O O Si O Si O Si Si Si O O Si O Si Si O O O O O O O O O Si Si Si Si O O O O Si Si Si Si O O O O O O Si O Si Si Si O Si Si O O O Si O O O O O O O O O Hf O O Hf O O O O Hf Hf O Hf Hf O O O O O O O Hf Hf Hf O O O Hf O O O O Hf O O O O O Hf Hf O O O O Hf O O O Hf Hf O O Hf Hf O O O Hf O Hf O O Hf Hf O Hf O Hf O O O O O O O O O O O O O O Sr V O V O V Sr V Sr Sr O", "tags": "1111110101100110011011001100011111101000000011001010110101000101010000002122121222221111211211111221122111122212122222112121221122222111112122111111111111111111111111", "positions_angstrom": [[4.073, 5.104, 15.717], [0.344, 7.831, 17.669], [10.443, 9.633, 11.006], [0.535, 1.814, 10.975], [1.042, 4.033, 14.343], [0.207, 1.619, 14.931], [4.453, 9.65, 6.931], [7.528, 4.767, 10.169], [8.537, 1.467, 6.483], [9.301, 7.027, 10.721], [9.92, 7.367, 16.413], [7.376, 3.233, 5.17], [0.946, 4.693, 7.172], [2.327, 5.992, 11.274], [5.801, 0.027, 10.71], [6.876, 3.673, 9.093], [5.668, 2.308, 6.695], [6.002, 0.243, 14.244], [0.835, 3.351, 10.499], [7.638, 4.477, 6.211], [9.938, 4.185, 10.637], [6.945, 2.141, 9.626], [7.037, 1.801, 5.955], [3.736, 7.984, 8.99], [10.412, 3.161, 15.203], [10.039, 0.647, 10.345], [4.227, 7.091, 6.584], [0.634, 2.072, 6.763], [2.06, 8.692, 7.065], [9.817, 10.088, 13.496], [8.591, 8.2, 16.033], [3.818, 6.07, 10.628], [5.392, 5.145, 13.163], [0.055, 3.618, 16.724], [1.354, 7.151, 10.601], [10.15, 5.696, 7.195], [8.52, 10.404, 12.612], [1.544, 3.213, 7.501], [5.978, 0.838, 9.342], [6.539, 0.26, 5.578], [0.088, 8.867, 8.897], [5.784, 6.479, 8.56], [7.687, 3.846, 7.709], [4.573, 2.698, 7.821], [6.092, 9.261, 11.704], [4.804, 7.071, 9.79], [0.469, 8.68, 7.315], [9.09, 5.178, 6.07], [5.621, 7.919, 10.911], [5.279, 3.87, 8.735], [5.413, 9.671, 13.124], [10.352, 9.984, 6.539], [1.885, 4.409, 11.165], [0.595, 0.109, 14.372], [9.738, 0.863, 8.67], [0.032, 8.109, 10.35], [5.798, 6.813, 6.953], [9.044, 5.472, 10.171], [4.536, 1.378, 8.776], [9.944, 0.983, 7.069], [3.575, 8.362, 7.401], [7.688, 9.123, 12.036], [6.461, 5.6, 6.124], [8.728, 0.889, 11.307], [6.073, 9.755, 6.794], [5.261, 1.661, 14.318], [9.519, 5.755, 8.688], [6.605, 8.215, 6.642], [3.15, 3.108, 7.16], [6.627, 10.364, 8.21], [1.504, 2.949, 9.088], [10.481, 7.232, 6.798], [4.621, 1.341, 23.013], [1.528, 10.046, 18.827], [1.119, 8.062, 24.403], [1.116, 9.316, 22.819], [4.261, 7.83, 19.707], [6.368, 5.478, 23.302], [2.405, 0.698, 16.794], [1.121, 6.591, 23.015], [6.367, 4.103, 24.773], [8.115, 9.318, 22.82], [9.868, 5.48, 23.302], [4.621, 2.811, 24.404], [4.696, 5.182, 19.081], [1.26, 3.951, 20.64], [6.083, 6.936, 19.528], [9.889, 5.097, 21.11], [8.118, 6.594, 23.012], [3.929, 2.85, 17.608], [9.099, 2.342, 20.733], [1.122, 4.065, 22.823], [6.76, 3.209, 17.284], [4.367, 0.363, 19.126], [6.689, 8.239, 16.542], [1.114, 9.341, 20.699], [2.851, 1.499, 18.683], [2.87, 1.663, 24.83], [2.868, 4.104, 24.781], [6.314, 8.188, 21.101], [7.864, 3.972, 20.709], [9.864, 1.665, 24.83], [2.871, 6.915, 24.83], [2.905, 8.558, 16.85], [3.05, 2.77, 20.338], [5.222, 4.405, 17.256], [6.668, 4.88, 15.47], [6.368, 9.355, 24.778], [8.119, 1.346, 23.004], [4.619, 6.593, 23.011], [2.866, 10.23, 21.224], [9.866, 0.228, 23.303], [4.595, 3.997, 20.71], [6.367, 6.912, 24.829], [9.869, 6.914, 24.828], [4.625, 9.318, 22.818], [4.616, 4.066, 22.821], [2.868, 0.229, 23.302], [0.822, 7.51, 20.231], [8.66, 0.036, 19.073], [1.118, 1.341, 23.019], [4.744, 9.535, 20.639], [4.62, 8.062, 24.402], [8.368, 7.483, 19.815], [2.869, 9.356, 24.771], [8.119, 2.812, 24.399], [8.564, 4.116, 16.991], [6.511, 8.876, 18.486], [8.119, 4.07, 22.817], [6.373, 1.662, 24.827], [8.118, 8.063, 24.404], [9.867, 4.106, 24.774], [6.371, 0.226, 23.302], [2.817, 5.163, 21.195], [6.227, 2.926, 20.246], [9.912, 6.327, 19.257], [7.963, 9.314, 20.632], [6.349, 5.392, 21.136], [1.119, 2.814, 24.407], [6.153, 6.458, 17.503], [2.87, 5.476, 23.307], [9.864, 9.356, 24.775], [0.992, 4.99, 19.031], [5.701, 7.419, 14.925], [9.89, 10.224, 21.177], [8.97, 2.337, 18.115], [6.219, 10.077, 15.721], [6.451, 0.152, 21.108], [9.29, 6.029, 17.141], [0.535, 9.624, 15.719], [7.483, 0.719, 13.588], [2.029, 0.261, 13.77], [8.331, 4.825, 19.004], [10.013, 5.724, 12.953], [2.216, 6.267, 12.893], [3.014, 2.147, 14.863], [0.803, 5.758, 13.861], [0.85, 2.022, 19.461], [5.398, 5.748, 14.698], [8.865, 3.551, 14.925], [1.704, 9.622, 17.061], [6.475, 0.98, 18.134], [9.623, 1.487, 19.375], [2.638, 6.657, 18.451], [6.998, 3.242, 13.446], [0.405, 6.817, 15.2]]}, "structure_after_r2SCAN": {"cell_angstrom": [10.5, 10.5, 30.0], "elements": "O O O O O O O O O O Si O O Si O Si O Si Si Si O O Si O Si Si O O O O O O O O O Si Si Si Si O O O O Si Si Si Si O O O O O O Si O Si Si Si O Si Si O O O Si O O O O O O O O O Hf O O Hf O O O O Hf Hf O Hf Hf O O O O O O O Hf Hf Hf O O O Hf O O O O Hf O O O O O Hf Hf O O O O Hf O O O Hf Hf O O Hf Hf O O O Hf O Hf O O Hf Hf O Hf O Hf O O O O O O O O O O O O O O Sr V O V O V Sr V Sr Sr O", "tags": "1111110101100110011011001100011111101000000011001010110101000101010000002122121222221111211211111221122111122212122222112121221122222111112122111111111111111111111111", "positions_angstrom": [[3.774, 5.114, 15.985], [0.362, 7.738, 17.572], [10.525, 9.623, 10.994], [0.509, 1.795, 10.969], [0.954, 3.886, 14.378], [-0.06, 1.475, 14.513], [4.453, 9.65, 6.931], [7.518, 4.779, 10.158], [8.537, 1.467, 6.483], [9.315, 7.024, 10.717], [9.947, 7.084, 16.406], [7.376, 3.233, 5.17], [0.946, 4.693, 7.172], [2.311, 5.94, 11.272], [5.757, -0.003, 10.685], [6.876, 3.673, 9.093], [5.668, 2.308, 6.695], [5.987, 0.09, 14.237], [0.808, 3.325, 10.492], [7.638, 4.477, 6.211], [9.913, 4.161, 10.598], [6.943, 2.14, 9.624], [7.037, 1.801, 5.955], [3.736, 7.984, 8.99], [10.268, 2.946, 15.094], [10.047, 0.607, 10.34], [4.227, 7.091, 6.584], [0.634, 2.072, 6.763], [2.06, 8.692, 7.065], [9.695, 9.789, 13.408], [8.573, 7.777, 15.966], [3.775, 5.994, 10.561], [4.754, 4.949, 13.173], [-0.027, 2.975, 16.688], [1.357, 7.106, 10.581], [10.15, 5.696, 7.195], [8.448, 10.288, 12.551], [1.544, 3.213, 7.501], [5.978, 0.838, 9.342], [6.539, 0.26, 5.578], [0.088, 8.867, 8.897], [5.784, 6.479, 8.56], [7.687, 3.846, 7.709], [4.573, 2.698, 7.821], [6.02, 9.208, 11.662], [4.765, 7.025, 9.774], [0.469, 8.68, 7.315], [9.09, 5.178, 6.07], [5.55, 7.859, 10.907], [5.279, 3.87, 8.735], [5.355, 9.573, 13.093], [10.352, 9.984, 6.539], [1.856, 4.36, 11.178], [0.439, -0.082, 14.26], [9.738, 0.863, 8.67], [0.059, 8.095, 10.352], [5.798, 6.813, 6.953], [9.041, 5.474, 10.171], [4.536, 1.378, 8.776], [9.944, 0.983, 7.069], [3.575, 8.362, 7.401], [7.613, 9.04, 11.935], [6.461, 5.6, 6.124], [8.712, 0.79, 11.268], [6.073, 9.755, 6.794], [5.208, 1.485, 14.353], [9.519, 5.755, 8.688], [6.605, 8.215, 6.642], [3.15, 3.108, 7.16], [6.627, 10.364, 8.21], [1.504, 2.949, 9.088], [10.481, 7.232, 6.798], [4.706, 0.969, 22.906], [1.65, 9.72, 18.744], [1.204, 7.69, 24.296], [1.201, 8.944, 22.713], [4.43, 7.415, 19.512], [6.453, 5.106, 23.196], [2.285, 0.474, 16.71], [1.206, 6.219, 22.908], [6.452, 3.731, 24.666], [8.2, 8.946, 22.713], [9.954, 5.107, 23.196], [4.706, 2.438, 24.298], [4.854, 4.797, 18.964], [1.396, 3.61, 20.541], [6.316, 6.509, 19.408], [9.99, 4.778, 20.992], [8.203, 6.222, 22.906], [4.054, 2.436, 17.427], [9.469, 2.048, 21.08], [1.207, 3.693, 22.716], [6.879, 2.981, 17.079], [4.454, -0.033, 18.968], [6.684, 7.958, 16.467], [1.235, 9.009, 20.592], [2.952, 1.11, 18.56], [2.956, 1.291, 24.723], [2.953, 3.732, 24.674], [6.436, 7.804, 20.951], [8.008, 3.543, 20.582], [9.949, 1.292, 24.723], [2.956, 6.542, 24.724], [2.777, 8.339, 16.565], [3.168, 2.447, 20.145], [5.219, 4.061, 17.109], [6.172, 4.563, 15.254], [6.453, 8.982, 24.671], [8.204, 0.974, 22.897], [4.704, 6.221, 22.904], [2.977, 9.867, 21.098], [9.951, -0.144, 23.197], [4.726, 3.648, 20.607], [6.452, 6.54, 24.723], [9.954, 6.542, 24.722], [4.71, 8.945, 22.711], [4.701, 3.694, 22.715], [2.953, -0.144, 23.196], [1.013, 7.174, 20.128], [8.716, -0.108, 19.043], [1.203, 0.969, 22.913], [4.84, 9.108, 20.484], [4.705, 7.69, 24.296], [8.57, 7.293, 19.713], [2.954, 8.983, 24.665], [8.204, 2.44, 24.292], [8.691, 3.817, 17.16], [6.646, 8.602, 18.384], [8.204, 3.698, 22.71], [6.458, 1.289, 24.72], [8.203, 7.691, 24.297], [9.952, 3.734, 24.667], [6.456, -0.146, 23.195], [2.939, 4.788, 21.092], [6.354, 2.527, 20.166], [10.047, 6.031, 19.291], [8.038, 9.038, 20.524], [6.474, 4.978, 21.052], [1.204, 2.442, 24.3], [6.271, 6.158, 17.356], [2.955, 5.104, 23.2], [9.949, 8.983, 24.668], [1.095, 4.655, 18.933], [5.562, 7.196, 14.862], [10.011, 9.957, 21.032], [8.864, 2.405, 18.714], [6.273, 9.849, 15.653], [6.488, -0.213, 20.999], [9.557, 5.69, 17.172], [0.341, 9.564, 15.673], [7.429, 0.618, 13.533], [1.896, 0.023, 13.707], [8.174, 4.797, 19.013], [9.988, 5.616, 12.939], [2.186, 6.197, 12.889], [2.907, 1.86, 14.791], [0.789, 5.598, 13.836], [0.931, 1.672, 19.394], [4.927, 5.603, 14.686], [8.782, 3.574, 14.97], [1.585, 9.361, 16.941], [6.551, 0.754, 18.072], [9.744, 1.21, 19.633], [2.769, 6.359, 18.165], [6.82, 3.164, 13.479], [0.461, 6.644, 15.179]]}, "run_times": ["melt and quench of 2 cells with the learned potential PET-MAD, 64 runs (166 atoms): 2,007 to 5,670 s each on 4 vCPUs (AMD EPYC, Intel Xeon).", "r²SCAN relaxation, 128 runs (166 atoms): 115 to 1,144 s each on 16 vCPUs (AMD EPYC, Intel Xeon).", "HSE06 single point, 4 runs (166 atoms): 723 to 1,045 s each on 16 vCPUs (AMD EPYC, Intel Xeon)."]}